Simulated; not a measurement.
{"formula": "C10H10O4", "space_group": "P-1", "property": "spin–orbit splittings at the band edges", "method": {"name": "r²SCAN with spin–orbit coupling", "program": "dft", "known_error": "In our tests on 11 semiconductors with no atom heavier than tellurium, r²SCAN's split-off energies were typically 5% under the measured ones (in Carrier and Wei, arXiv:cond-mat/0403409), while its gaps are usually too narrow, and its spin splittings have had only one test against measurement (Sakano et al., arXiv:1205.3005)."}, "notes": ["The bands, and so the gap, were made self-consistent with spin–orbit coupling, with no atom moved.", "The crystal has an inversion, which with time reversal keeps every level twofold, so no band's spins are split.", "Coordinates of k are in the reciprocal axes of the conventional cell.", "The remaining notes are on the crystal's structure and ground state.", "In a crystal of molecules, the gap in r²SCAN+rVV10 was typically 35 to 45% narrower than by G₀W₀ in our tests."], "structure": {"cell": {"a": 5.907, "b": 7.868, "c": 9.902, "alpha": 76.4, "beta": 81.61, "gamma": 75.22}, "sites": [["C", "2i", 0.0444, 0.3132, 0.3998], ["C", "2i", 0.0618, 0.0349, 0.7738], ["C", "2i", 0.0754, 0.1513, 0.3418], ["C", "2i", 0.0941, 0.8703, 0.7355], ["C", "2i", 0.1334, 0.8261, 0.2591], ["C", "2i", 0.274, 0.012, 0.3713], ["C", "2i", 0.2839, 0.2547, 0.985], ["C", "2i", 0.3047, 0.8504, 0.3305], ["C", "2i", 0.3017, 0.7214, 0.7801], ["C", "2i", 0.3817, 0.3303, 0.0827], ["H", "2i", 0.1052, 0.3297, 0.966], ["H", "2i", 0.1528, 0.7, 0.2274], ["H", "2i", 0.192, 0.0535, 0.8315], ["H", "2i", 0.1803, 0.4178, 0.5164], ["H", "2i", 0.2883, 0.1129, 0.0279], ["H", "2i", 0.2465, 0.5983, 0.8327], ["H", "2i", 0.396, 0.2633, 0.8867], ["H", "2i", 0.4044, 0.0328, 0.4276], ["H", "2i", 0.4275, 0.6901, 0.6921], ["H", "2i", 0.4587, 0.7438, 0.3563], ["O", "2i", 0.1355, 0.5649, 0.6086], ["O", "2i", 0.222, 0.3145, 0.4659], ["O", "2i", 0.2928, 0.4706, 0.1203], ["O", "2i", 0.4151, 0.7775, 0.8758]], "relaxed_in": "r²SCAN+rVV10", "starting_structure": "a measured one from the Crystallography Open Database"}, "values": {"r²SCAN_gap_without_the_coupling_eV": 3.72, "r²SCAN_gap_with_the_coupling_eV": 3.72, "valence_top_at": "near k = (0.5, 0.17, 0.5)", "conduction_bottom_at": "near k = (0.29, 0.04, −0.04)", "valence_spin_splitting_meV": 0, "valence_spin_splitting_coefficient_α_eV_Å": 0, "conduction_spin_splitting_meV": 0, "conduction_spin_splitting_coefficient_α_eV_Å": 0}, "ground_state": {"method": "r²SCAN+rVV10", "program": "dft", "energy_above_hull_meV_per_atom": 177, "magnetic_order": "none"}, "notes_on_the_results": {"notes": ["Without the coupling, neither edge is a threefold level that lies clear of the other bands, so no split-off energy is given.", "The remaining notes are on the crystal's structure and ground state.", "Its volume ends 6% smaller than in the measured structure from which it began. The calculation leaves out thermal and zero-point expansion."]}, "run_times": {"this_property": ["r²SCAN single point, 2 runs (48 atoms): 7 s (100 k-points) and 11 s (24 k-points) on 16 vCPUs.", "r²SCAN single point with band energies, 2 runs (48 atoms, 24 k-points): 17 s (bands at 60 k-points) and 24 s (bands at 118 k-points) on 16 vCPUs (Intel Xeon).", "r²SCAN+SOC single point with band energies (48 atoms, 24 k-points, with a search for the band edges over many further k-points): 10 s on 16 vCPUs (AMD EPYC).", "Together these used 18 vCPU-minutes."]}}